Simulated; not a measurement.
{"formula": "CuAu6Zn5", "space_group": "Cmmm", "property": "Mössbauer parameters", "of": {"nucleus": "197Au"}, "method": {"name": "r²SCAN", "program": "dft", "known_error": "Those of linear gold(I) were 11 to 38% too small, and those of square-planar gold(III) up to 1.9 mm/s off, most of all where the measured one is near zero."}, "notes": ["Spin–orbit coupling is left out, which can move the gradients at and beside Au. In our tests it moved some heavy elements' by next to nothing, and Bi's in Bi₂Se₃ by over half.", "Where the asymmetry is near 1, the signs and Vzz's axis say little."], "caution": "Some of these results are doubtful; see the notes after them.", "values": {"sites": {"Au1": {"isomer_shift_mm_per_s": null, "quadrupole_splitting_mm_per_s": 0.35, "Vzz_1e21_V_per_m2": 2.86, "asymmetry": 0.98}, "Au2": {"isomer_shift_mm_per_s": null, "quadrupole_splitting_mm_per_s": -0.36, "Vzz_1e21_V_per_m2": -3.43, "asymmetry": 0.13, "Vzz_axis": "along its bonds to Cu and Zn"}}}, "structure": {"cell": {"a": 4.428, "b": 13.31, "c": 6.274}, "sites": [["Cu", "2a", 0, 0, 0], ["Au", "4l", 0, 0.5, 0.2517], ["Au", "8n", 0, 0.1661, 0.2473], ["Zn", "2d", 0, 0, 0.5], ["Zn", "4i", 0, 0.3365, 0], ["Zn", "4j", 0, 0.3316, 0.5]], "relaxed_in": "r²SCAN", "starting_structure": "a calculated one from the Alexandria database"}, "ground_state": {"method": "r²SCAN", "program": "dft", "energy_above_hull_meV_per_atom": 5, "magnetic_order": "none"}, "notes_on_the_results": {"notes": ["The parameters are for atoms at rest. Velocities are for the γ ray of 77.3 keV. The splitting has the sign of eQVzz, for the ground level's tabulated quadrupole moment Q of +547 mb (Stone, IAEA, INDC(NDS)-0833, 2021). A site's number counts its element's sites in the structure's order.", "At Au1 the isomer shift comes out as +1.81 mm/s.", "At Au1, a coarser mesh of k-points changes the quadrupole splitting by 0.02 mm/s.", "At Au1 the asymmetry is so near 1 that the quadrupole splitting and Vzz have no sign.", "At Au2 the isomer shift comes out as +1.94 mm/s.", "At Au2, a coarser mesh of k-points changes the quadrupole splitting by 0.05 mm/s.", "By Löwdin's projections in the DFT code, Au1's d orbitals hold 9.79 electrons, and dxy + dx²−y² − (dxz + dyz)/2 − dz² is 0.00, with z along the axis of Vzz; Au2's d orbitals hold 9.79 electrons, and dxy + dx²−y² − (dxz + dyz)/2 − dz² is 0.00, with z along the axis of Vzz. These counts move charge from anions to cations, so they compare only between sites with like neighbours, and to about 0.03 electron. A positive imbalance makes Vzz more positive, but uneven p orbitals, which aren't counted, often outweigh it.", "The isomer shift is against a source in Pt, from the density at the nucleus by a straight line that is fitted to the measured shifts of 12 sites. It misses those by nearly a fifth of their range, so the shift isn't given as a value."]}, "run_times": {"this_property": ["r²SCAN single point with electric field gradients (12 atoms, 1,050 k-points): 55 s on 4 vCPUs (Intel Xeon).", "r²SCAN single point with electric field gradients on a coarser k-mesh as a check (12 atoms, 480 k-points): 28 s on 4 vCPUs (Intel Xeon).", "r²SCAN single point (12 atoms, 480 k-points): 60 s on 4 vCPUs (AMD EPYC).", "Together these used 9.5 vCPU-minutes."]}}